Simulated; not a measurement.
{"formula": "Cs3ZnH5", "space_group": "I4/mcm", "property": "point defect", "of": {"defect": "interstitial Zn"}, "method": {"name": "HSE06 supercell at one k-point, with the atoms held where r²SCAN left them after a search in PBEsol, and corrected for its size", "program": "VASP 6.6.1, with our DFT code for the band gap and the permittivities, and pydefect 0.10.1 for the correction"}, "notes": ["Charges from +2 to −2 were calculated, in a supercell of 72 atoms whose images lie 11.7 Å apart. There, at one mean-value k-point, away from Γ, VASP relaxed 13 defect structures with PBEsol, and then, with r²SCAN, the best at each charge that the defect held. A relaxation stops, often at its first step in the second functional, once it is predicted to gain under 4 meV more in the first or 8 meV in the second, and that gain is counted. One that runs out of steps may have up to 50 meV left. The size correction (after Kumagai and Oba) uses a static permittivity of 8.0 to 8.6 by axis.", "Each charge's spin was chosen at a k-point that splits degenerate levels, and in PBEsol unless another came close there, so a higher one may be the true one. Only its likeliest places were calculated, so a lower one may have been missed. Only the nearest neighbours are listed, so longer bonds may be left out.", "The remaining notes are on the crystal's structure and ground state.", "The gap in r²SCAN is typically 20 to 30% too narrow, by our tests."], "caution": "Some of these results are doubtful; see the notes after them.", "structure": {"cell": {"a": 8.246, "c": 12.206}, "sites": [["Cs", "4a", 0, 0, 0.25], ["Cs", "8h", 0.1781, 0.6781, 0], ["Zn", "4b", 0, 0.5, 0.25], ["H", "4c", 0, 0, 0], ["H", "16l", 0.1149, 0.6149, 0.3297]], "relaxed_in": "r²SCAN", "starting_structure": "a calculated one from the Materials Project"}, "values": {"host_band_gap_eV": 3.71, "stable_charges": null, "transition_levels": [{"charges": "+2/0", "above_valence_band_eV": null, "below_conduction_band_eV": null}, {"charges": "0/-1", "above_valence_band_eV": null, "below_conduction_band_eV": null}]}, "ground_state": {"method": "r²SCAN", "program": "our DFT code", "energy_above_hull_meV_per_atom": 0, "magnetic_order": "none"}, "notes_on_the_results": {"notes": ["VASP then ran HSE06 on four of the defect's structures and on the perfect cell, with the atoms held. Those are the states that were stable in r²SCAN or might become so, and the hybrid hasn't tested any other charge. The valence-band top is the perfect cell's highest level, moved by r²SCAN's step from its k-point to the true top, and the gap of 3.7 eV is HSE06's by our DFT code.", "As the Fermi level rises through the gap, the defect's charge seems to go from +2 to 0, then −1. (+2/0) isn't settled: at a charge of +1, the search for a trapped electron found only one that has at most a quarter of its orbital on any one atom, and whose depth this method can't give. Whatever that state's energy, the charges +2 and 0 cross 2.16 eV above the valence-band top and 1.55 eV below the conduction-band bottom. The charge of 0 may not be stable at all, since the state at a charge of +1 may lie lower. (0/−1) isn't settled, and came out 3.36 eV above the valence-band top and 0.34 eV below the conduction-band bottom.", "Counting from the valence-band top, the study from r²SCAN's energies, in the same gap, has (+2/0) unsettled at 2.13 eV; (0/−1) at 3.24 eV.", "At a charge of +2, it has 4 H at 1.60 to 1.75 Å, and one H atom has moved 1.9 Å towards it. At a charge of 0, it has 2 H at 1.97 to 2.26 Å, and 3 H atoms have moved 0.8 to 0.9 Å off their sites. At a charge of −1, with one unpaired electron and 43% of the atoms' spin on one Zn, it has 2 H at 1.97 to 2.21 Å, and 2 H atoms have moved 1.5 to 1.7 Å away from it.", "HSE06 often makes so wide a gap too narrow, by a few tenths of an eV or, in the widest, by over 2 eV, so levels may lie further from one edge or both than is given, and one just inside the true gap may be missed."], "on_the_method": {"known_error": "This sort of defect wasn't checked systematically, but donors' levels deeper than 0.1 eV were 0.3 eV from measured ones on average, and anion vacancies' 0.5 eV."}}, "run_times": {"this_property": ["Our DFT code, r²SCAN single point (18 atoms, 3×3×3 k-mesh): 7 s on 4 vCPUs (AMD EPYC).", "Our DFT code, HSE06 single point (18 atoms, 16 k-points): 36 s on 16 vCPUs (AMD EPYC).", "Our DFT code, r²SCAN single point with band energies (18 atoms, 75 k-points, bands at 4 k-points): 10 s on 4 vCPUs (AMD EPYC).", "Our DFT code, r²SCAN DFPT Γ-point phonons, permittivity and Born charges with their ground state (18 atoms, 3×3×3 k-mesh, further k-points of its own for the field's response): 28 s on 16 vCPUs (AMD EPYC).", "pydefect, finite-size charge corrections, 25 runs: 2 to 4 s each on 4 vCPUs, summing to 62 s.", "Its runs, timed or not, include those on the perfect crystal, and the semilocal search for the defect's structures."]}}